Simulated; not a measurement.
{"formula": "Y3Ga5O12", "space_group": "Ia-3d", "property": "a first look at the mean thermal expansion and, from orthorhombic up, each axis's", "method": {"name": "quasi-harmonic phonons in a learned potential, starting from the crystal as relaxed in r²SCAN", "program": "the learned potential PET-OMAD", "settings": {"potential": "PET-OMAD"}, "run_in": "PET-OMAD", "by_quantity": ["bulk modulus: PET-OMAD, Reuss's bound at 300 K, on a structure that the potential relaxed and DFT didn't", "Grüneisen parameter, linear thermal expansion: PET-OMAD, quasi-harmonic to first order, on a structure that the potential relaxed and DFT didn't, at 300 K", "heat capacity: PET-OMAD, quasi-harmonic to first order, at constant pressure, on a structure that the potential relaxed and DFT didn't, at 300 K", "mean linear thermal expansion: PET-OMAD, quasi-harmonic to first order, on a structure that the potential relaxed and DFT didn't"], "in_general": "The potential, not DFT, relaxes the crystal, whose phonons are calculated with it pulled and pushed. Grüneisen's relation gives the expansion, at the volume of 0 K. A potential's phonons can change erratically with strain. Which axis expands most is often wrong. The potential gives the forces and stresses. Our own scripts relax the crystal and take its compliance and force constants by finite differences, phonopy interpolates those, and the scripts sum over the modes.", "caveats": ["This first-order formula was chosen here over the full quasi-harmonic one because it matched measured expansions better, and this crystal may have been among those compared."]}, "structure": {"cell": {"a": 12.282}, "sites": [["Y", "24c", 0.125, 0, 0.25], ["Ga", "16a", 0, 0, 0], ["Ga", "24d", 0.375, 0, 0.25], ["O", "96h", 0.0276, 0.0552, 0.6499]], "relaxed_in": "r²SCAN", "starting_structure": "a measured one from the Crystallography Open Database"}, "values": {"mean_linear_thermal_expansion_at_300_K_by_a_learned_potential_in_10⁻⁶/K": 7.8, "mean_linear_thermal_expansion_from_300_to_1000_K_by_a_learned_potential_in_10⁻⁶/K": 9.3, "mean_Grüneisen_parameter_at_300_K_by_a_learned_potential": 1.36, "thermal_pressure_coefficient_at_300_K_by_a_learned_potential_in_MPa/K": 3.78, "Reuss_bulk_modulus_at_300_K_by_a_learned_potential_in_GPa": "158.7 (and 166.5 at 0 K without vibrations)", "heat_capacity_at_constant_pressure_at_300_K_by_a_learned_potential_in_J/(K·mol_of_atoms)": 19.6, "thermal_expansion_along_a_at_300_K_by_a_learned_potential_in_10⁻⁶/K": 7.8, "thermal_expansion_along_b_at_300_K_by_a_learned_potential_in_10⁻⁶/K": 7.8, "thermal_expansion_along_c_at_300_K_by_a_learned_potential_in_10⁻⁶/K": 7.8}, "notes_on_the_results": {"notes": ["Thermal expansion, quasi-harmonic to first order, in the learned potential PET-OMAD, which learned PBEsol. The potential itself relaxed the crystal, to 11.51 Å³ per atom, and every value here is for that structure, which DFT didn't relax. The phonons are on a dense mesh, with the crystal pulled and pushed a little. It leaves out electrons, spins, defects, melting and other changes of phase, and any anharmonicity beyond the modes' shift with strain.", "At 300 K the mean linear coefficient is 7.8 × 10⁻⁶/K. The mean coefficient is 3.0 at 100 K, 6.2 at 200 K, 8.6 at 400 K, 9.1 at 500 K, 9.5 at 700 K, 9.8 at 1000 K and 9.9 at 1300 K, and averages 9.3 from 300 to 1000 K. The modes and the stiffness are kept as at 0 K, so a real crystal's coefficient usually rises further when hot.", "At 300 K the coefficient is the mean Grüneisen parameter, 1.36, times the heat capacity, 2.78 J/(K cm³), over three times the bulk modulus, 161.4 GPa by Reuss's bound, all at the volume that zero-point motion gives at 0 K. The first two multiply to the thermal pressure coefficient, by which the pressure rises at fixed volume: 3.78 MPa/K.", "The lowest third of the modes, at 158 cm⁻¹ on average and with 49% of their kinetic energy on Ga, have a Grüneisen parameter of 1.33, and add 3.1 × 10⁻⁶/K to the mean coefficient. For the middle third (322 cm⁻¹, 74% on O) those are 1.44 and 2.9, and for the highest (566 cm⁻¹, 92% on O) 1.30 and 1.8.", "Zero-point motion changes the static crystal's volume by +0.75%, and warming to 300 K by a further +0.39%. That takes the bulk modulus from the static crystal's 166.5 GPa to 158.7. The heat capacity at 300 K is 19.4 J/(K·mol of atoms) at constant volume, and 19.6 at constant pressure."]}, "run_times": {"this_calculation": ["The learned potential PET-OMAD, relaxation (80 atoms): 14 s on 4 vCPUs (Intel Xeon).", "The learned potential PET-OMAD, relaxation, and quasi-harmonic phonons in supercells (80-atom unit cell): 2.0 min on 16 vCPUs (Intel Xeon).", "Together these used 32 vCPU-minutes."]}}